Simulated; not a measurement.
{"formula": "LaIr4Sn6", "space_group": "I-42m", "property": "relaxed structure and formation energy", "method": {"name": "r²SCAN", "program": "our DFT code", "known_error": "On alloys and other crystals with few anions or none in our tests, it missed measured formation enthalpies by 0.05 eV per atom and volumes by 1.5% on average. Its competing phases and elements may have used any of our builds. Put on one zero, their energies agreed within 0.13 meV per atom in nine of ten, but about one magnetic run in fifty ended in another state."}, "notes": ["A learned potential took the relaxation's first steps, and DFT finished it. No distortion of lower symmetry was looked for, except any that an order of spins or orbitals brings, so the crystal may be unstable against one.", "The values with spin–orbit coupling rest on a further run, with no atom moved. All the others leave it out. In our tests on six compounds, our DFT code and VASP differed by 0.01 eV per atom on average in the coupling's effect on the formation energy.", "The hull is built from a list of measured and predicted phases of these elements, in the same method. Most of those were relaxed by a learned potential and then loosely by DFT, which in a few left the potential's cell as it was.", "In our tests the cohesive energies of 22 transition metals missed by 0.4 eV per atom on average, and a compound carries its elements' errors in proportion.", "The states at the Fermi level are averaged over about 0.1 eV.", "A label such as Sn1 counts that element's sites, in the structure's order.", "The formation energy is relative to double hcp La, fcc Ir and grey Sn.", "Our list of phases has no other structure of this formula, so none was compared.", "r²SCAN puts grey tin, the reference for Sn, about 0.1 eV per atom too far below white tin, the metal (against the real difference in Mehl et al., arXiv:2010.07168). So a metal's formation energy can be about 0.1 eV too high for each Sn atom, as our fit to measured intermetallics also finds, with a wide scatter. That changes its energy above the hull only where elemental Sn is a competing phase."], "structure": {"cell": {"a": 7.061, "c": 9.658}, "sites": [["La", "2a", 0, 0, 0], ["Ir", "8i", 0.185, 0.185, 0.4193], ["Sn", "4c", 0, 0.5, 0], ["Sn", "8i", 0.1665, 0.1665, 0.698]], "relaxed_in": "r²SCAN", "before_relaxation": {"source": "a calculated one from the Alexandria database", "space_group": "I-42m", "cell": {"a": 7.096, "c": 9.748}, "sites": [["La", "2a", 0, 0, 0], ["Ir", "8i", 0.1843, 0.1843, 0.4197], ["Sn", "4c", 0, 0.5, 0], ["Sn", "8i", 0.1676, 0.1676, 0.699]]}}, "values": {"formation_energy_eV_per_atom": -0.483, "energy_above_hull_meV_per_atom": 0, "cohesive_energy_eV_per_atom": 5.21, "band_gap_eV": 0.0, "states_at_fermi_level_per_eV_per_atom": 0.31, "unenhanced_sommerfeld_coefficient_mJ_per_K2_per_mol_of_atoms": 0.73, "density_g_per_cm3": 11.17, "volume_Å3_per_atom": 21.89, "magnetic_order": "none", "formation_energy_with_spin_orbit_eV_per_atom": -0.466, "band_gap_with_spin_orbit_eV": 0.0, "states_at_fermi_level_with_spin_orbit_per_eV_per_atom": 0.32, "dimensions_of_bonding": 3, "is_polar": false, "nearest_neighbours_Å": {"Ir–Sn": 2.6, "La–Ir": 3.24}, "neighbours": {"La": "4 Ir at 3.24 Å and 12 Sn (4 at 3.36, 4 at 3.53 and 4 at 3.84 Å)", "Ir": "6 Sn at 2.60 to 2.73 Å, 2 Ir at 3.04 Å and 1 La at 3.24 Å", "Sn1": "4 Ir at 2.69 Å, 4 Sn at 3.25 Å and 2 La at 3.53 Å", "Sn2": "4 Ir (1 at 2.60, 1 at 2.70 and 2 at 2.73 Å), 3 Sn (2 at 3.25 and 1 at 3.33 Å) and 2 La at 3.36 and 3.84 Å"}, "lowest_mixture_of_other_formulas": [{"formula": "LaIr2Sn4", "space_group": "Pnma", "share_of_atoms": 0.636, "formation_energy_eV_per_atom": -0.604, "structure_is_by_analogy": true}, {"formula": "IrSn", "space_group": "P6_3/mmc", "share_of_atoms": 0.364, "formation_energy_eV_per_atom": -0.253, "structure_is_from": "the Materials Project"}], "energy_above_that_mixture_meV_per_atom": -7}, "notes_on_the_results": {"notes": ["The relaxed crystal is itself among the listed phases, one from Alexandria.", "No lower state came from starting with parallel spins."]}, "run_times": {"relaxation_and_ground_state": ["The learned potential PET-MAD, first guess at the structure, which DFT may not use (11 atoms): 10 s on 4 vCPUs (AMD EPYC).", "Our DFT code, r²SCAN single point, 5 runs (11 atoms): from 19 s (5×5×5 k-mesh, light settings) to 42 s (7×7×7 k-mesh) on 4 vCPUs (Intel Xeon), summing to 2.6 min.", "Our DFT code, r²SCAN relaxation (11 atoms, 192 k-points, 5 steps): 22 s on 16 vCPUs (Intel Xeon).", "Our DFT code, r²SCAN single point with band energies (11 atoms, 192 k-points, bands at 106 k-points): 16 s on 16 vCPUs (Intel Xeon).", "Our DFT code, r²SCAN single point with density of states (11 atoms, 75 k-points, 600-point k-mesh for the density of states): 44 s on 4 vCPUs (Intel Xeon).", "Our DFT code, r²SCAN+SOC single point with density of states (11 atoms, 75 k-points, 600-point k-mesh for the density of states): 37 s on 16 vCPUs (Intel Xeon).", "Together these used 34 vCPU-minutes."]}}